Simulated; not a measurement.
{"formula": "Ti8Ta", "space_group": "I4/mmm", "property": "relaxed structure and formation energy", "method": {"name": "r²SCAN", "program": "dft", "known_error": "On alloys and other crystals with few anions or none in our tests, it missed measured formation enthalpies by 0.05 eV per atom and volumes by 1.5% on average. Its competing phases and elements may have used any of our builds. Put on one zero, their energies agreed within 0.13 meV per atom in nine of ten, but about one magnetic run in fifty ended in another state."}, "notes": ["A learned potential took the relaxation's first steps, and DFT finished it. No distortion of lower symmetry was looked for, except any that an order of spins or orbitals brings, so the crystal may be unstable against one.", "The values with spin–orbit coupling rest on a further run, with no atom moved. All the others leave it out.", "The hull is built from a list of measured and predicted phases of these elements, in the same method. Most of those were relaxed by a learned potential and then loosely by DFT, which in a few left the potential's cell as it was.", "In our tests the cohesive energies of 22 transition metals missed by 0.4 eV per atom on average, and a compound carries its elements' errors in proportion.", "The states at the Fermi level are averaged over about 0.1 eV.", "A label such as Ti1 counts that element's sites, in the structure's order.", "The formation energy is relative to ω-Ti (lower in r²SCAN than its usual form) and bcc Ta.", "Our list of phases has no other structure of this formula, so none was compared."], "structure": {"cell": {"a": 8.748, "c": 4.103}, "sites": [["Ti", "8h", 0.3327, 0.3327, 0], ["Ti", "8i", 0.3343, 0, 0], ["Ta", "2a", 0, 0, 0]], "relaxed_in": "r²SCAN", "before_relaxation": {"source": "a calculated one from the Alexandria database", "space_group": "I4/mmm", "cell": {"a": 8.768, "c": 4.076}, "sites": [["Ti", "8h", 0.3325, 0.3325, 0], ["Ti", "8i", 0.3346, 0, 0], ["Ta", "2a", 0, 0, 0]]}}, "values": {"formation_energy_eV_per_atom": 0.1, "energy_above_hull_meV_per_atom": 101, "cohesive_energy_eV_per_atom": 4.95, "band_gap_eV": 0.0, "states_at_fermi_level_per_eV_per_atom": 1.47, "unenhanced_sommerfeld_coefficient_mJ_per_K2_per_mol_of_atoms": 3.47, "density_g_per_cm3": 5.97, "volume_Å3_per_atom": 17.44, "magnetic_order": "none", "formation_energy_with_spin_orbit_eV_per_atom": 0.097, "band_gap_with_spin_orbit_eV": 0.0, "states_at_fermi_level_with_spin_orbit_per_eV_per_atom": 1.45, "dimensions_of_bonding": 3, "is_polar": false, "nearest_neighbours_Å": {"Ti–Ti": 2.9, "Ti–Ta": 2.91}, "neighbours": {"Ti1": "10 Ti (2 at 2.90, 6 at 2.91 and 2 at 2.93 Å) and 2 Ta at 2.91 Å [cuboctahedron]", "Ti2": "11 Ti (5 at 2.90 and 6 at 2.91 Å) and 1 Ta at 2.92 Å [cuboctahedron]", "Ta": "12 Ti (8 at 2.91 and 4 at 2.92 Å) [cuboctahedron]"}, "lowest_mixture_of_other_formulas": [{"formula": "Ti", "share_of_atoms": 0.889}, {"formula": "Ta", "space_group": "P-42_1m", "share_of_atoms": 0.111, "formation_energy_eV_per_atom": -0.01, "lies_below_the_elements_reference": true, "structure_is_from": "the Materials Project"}], "energy_above_that_mixture_meV_per_atom": 101}, "notes_on_the_results": {"notes": ["No lower state came from starting with parallel or opposed spins."]}, "run_times": {"relaxation_and_ground_state": ["The learned potential PET-MAD, first guess at the structure, which DFT may not use (9 atoms): 13 s on 4 vCPUs (Intel Xeon).", "r²SCAN single point, 12 runs (9 atoms): from 9 s (320 k-points, light settings) to 31 s (320 k-points, spin-polarised, light settings) on 4 vCPUs, summing to 3.8 min.", "r²SCAN single point, 6 runs (spin-polarised, light settings): from 11 s (18 atoms, 160 k-points) to 30 s (18 atoms, 180 k-points) on 16 vCPUs, summing to 1.8 min.", "r²SCAN relaxation, 2 runs (9 atoms): 10 s (320 k-points, 7 steps) and 14 s (648 k-points, 5 steps) on 16 vCPUs (AMD EPYC).", "r²SCAN single point with band energies (9 atoms, 320 k-points, bands at 145 k-points): 10 s on 16 vCPUs (AMD EPYC).", "r²SCAN single point with density of states (9 atoms, 192 k-points, 1,536-point k-mesh for the density of states): 14 s on 4 vCPUs (AMD EPYC).", "r²SCAN+SOC single point with density of states (9 atoms, 192 k-points, 1,536-point k-mesh for the density of states): 22 s on 16 vCPUs (AMD EPYC).", "Together these used 60 vCPU-minutes."]}}